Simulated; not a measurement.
{"formula": "Tm2Sn2O7", "space_group": "Fd-3m", "property": "orbital make-up of the electronic states", "method": {"name": "r²SCAN, with Löwdin's projections of the states", "program": "our DFT code", "known_error": "In our tests on 61 crystals, our DFT code and VASP agreed within 0.05 eV on a centre and 1 point on a share nine times in ten, but another choice of orbitals often changes a share by 10 to 60% of itself, and typically moves a centre by 0.1 eV, or by 0.3 for an early metal's d and 0.7 for a metal's p."}, "notes": ["Our DFT code projects the states on free atoms' orbitals, made orthogonal by Löwdin's method, and our own script averages over energy, so counts and shares are approximate.", "A shell's centre is the mean energy of the middle 80% of its filled states, over all its element's atoms, and its marks are the means around their 10% and 90% points. Its count includes its share of the bonds, so a formally empty shell has one too.", "What a shell has below the lowest energy that is counted, as in the 2s bands of N, O and F, is left out, so its count can be short.", "Energies are from the valence-band top, and states are counted down to −12 eV, or −17 for Sn 5s. A shell may have gaps between its marks, so its centre is a mean and needn't be a level. Weight in a distant band can pull a mark far out, and the centre too.", "The shares of the highest filled and the lowest empty state are means over any states that are degenerate with them. Those within 0.3 eV can differ, since a flatter band nearby can outweigh that state.", "The d shell of Tm is wide enough to take in part of the neighbours' states, so its weight in the filled states can be too high.", "These states are calculated without spin–orbit coupling, which would split Sn 5p.", "The remaining notes are on the crystal's structure and ground state.", "Tm is calculated as trivalent, with its 4f electrons held in the core, so their moment and levels are left out. Its PAW file is pslibrary's, regenerated with an added f projector that was set by agreement with VASP.", "Tm's empty 4f level may really lie below the conduction band, and narrow the gap.", "The gap in r²SCAN is usually too narrow, unless a real 4f level lies inside it.", "The ground state's values with spin–orbit coupling are our DFT code's without it, plus the changes that VASP finds in r²SCAN, since our DFT code can't add it with our PAW files that hold 4f electrons in the core."], "caution": "Some of these results are doubtful; see the notes after them.", "values": {"filled_shells": {"Tm 5d": {"electrons_per_atom": 1.1, "centre_eV": -2.6, "lower_mark_eV": -4.4, "upper_mark_eV": -1.2}, "Sn 5s": {"electrons_per_atom": 0.6, "centre_eV": -6.26, "lower_mark_eV": -8.2, "upper_mark_eV": -3.9}, "Sn 5p": {"electrons_per_atom": 0.9, "centre_eV": -3.73, "lower_mark_eV": -5.2, "upper_mark_eV": -1.7}, "O 2p": {"electrons_per_atom": 5.0, "centre_eV": -2.2, "lower_mark_eV": -4.8, "upper_mark_eV": -0.6}}, "shares_within_0.3_eV_of_the_valence_band_top_percent": {"O 2p": 96, "Tm 5d": 1, "the rest": 3}, "shares_within_0.3_eV_of_the_conduction_band_bottom_percent": {"Sn 5s": 32, "O 2p": 16, "Tm 5d": 1, "Sn 5p": 1, "the rest": 49}, "shares_of_the_highest_filled_state_percent": {"O 2p": 96, "Tm 5d": 1, "the rest": 2}, "shares_of_the_lowest_empty_state_percent": {"Sn 5s": 32, "O 2p": 13, "Tm 5d": 1, "the rest": 53}}, "structure": {"origin_choice": 2, "cell": {"a": 10.298}, "sites": [["Tm", "16c", 0, 0, 0], ["Sn", "16d", 0.5, 0.5, 0.5], ["O", "8a", 0.125, 0.125, 0.125], ["O", "48f", 0.4096, 0.125, 0.125]], "relaxed_in": "r²SCAN", "starting_structure": "a calculated one from the Materials Project"}, "ground_state": {"method": "r²SCAN", "program": "our DFT code", "energy_above_hull_meV_per_atom": 0, "magnetic_order_without_4f_moments": "none"}, "notes_on_the_results": {"notes": ["The rest of the states lies in shells that aren't named, such as most elements' outer s, or in no orbital, as between the atoms. At the conduction-band bottom it is so large that the named shells are a poor description. Most metals' empty p shells aren't projected on, so their neighbours' counts and shares take in part of that weight."]}, "run_times": {"this_property": ["Our DFT code, r²SCAN single point with density of states (22 atoms, 5×5×5 k-mesh, 10×10×10 k-mesh for the density of states): 19 s on 16 vCPUs (AMD EPYC)."]}}